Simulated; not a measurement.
{"material": "amorphous SiO₂/largely crystalline HfO₂ with an oxide layer of 50% Lu and 50% Sr", "family": "dipole layers between amorphous silica and largely crystalline hafnia", "design": {"dopant": "Sr", "codopant": "Lu", "share": 50}, "added_cations_1e14_per_cm2": {"Lu": 3.63, "Sr": 3.63}, "method": "Learned potentials made this structure. NEP89 quenched the two films, and PET-MAD relaxed them, and then, with every mass set to 25 u, melted the middle of the stack at 5000 K, held it at 3200 K for 4.5 ps, cooled it to 1400 K in 9 ps and then to 100 K, and relaxed it. r²SCAN at 500 eV (PAW, Γ point, dipole correction) then relaxed it for up to 12 steps, towards 0.12 eV/Å. Atoms tagged 0 stayed where the potentials put them, and those tagged 2 moved as one body. The undoped stacks' and crystalline oxides' values were calculated beforehand in the DFT code, with the same PAW files. A threshold shift is the vacuum step of a blank, which is the same stack with a layer of HfO₂, less this stack's.", "check_against_measurements": "This method missed its check: for six elements, differences between mean shifts were 0.32 V off, where 0.25 was allowed and predicting no change gives 0.44. That supports a large change's direction, and not its size. The other quantities are unchecked. No measured shift was compared for Lu. Measured with Sr alone, in other stacks: the most negative of five caps of unknown dose (Kirsch et al., Applied Physics Letters, 2008), whose shifts were 0.25 to 0.6 V in size (Sivasubramani et al., VLSI Symposium 2007).", "limits": "There is no silicon channel, gate metal or fixed charge, and the layer was put at the interface by hand. The potentials have no explicit long-range electrostatics. PET-MAD's energies favour large dipoles more than r²SCAN's do, so it probably exaggerates differences between layers. The slab's free faces can set its gap. The melt's height is fixed by an assumed volume for each oxide, which the added thickness mostly repeats.", "note": "This is one small glass. Its step scatters from glass to glass by 0.6 to 1.2 V, depending on the layer, so only the mean of many is a prediction. A state's shares are as the DFT code divides it among the atoms, and another division would give other shares.", "zero_of_the_shifts": "The blank only adds HfO₂ to HfO₂, which should shift nothing, yet its vacuum step lies 0.26 ± 0.05 V from that of the stack with no layer, for an unknown cause. So the zero of these shifts is unsure by about that much, and those from the blank were mostly more negative than the measured ones.", "threshold_shift_of_all_cells_V": {"mean": -0.801, "standard_error": 0.08, "cells": 128, "mean_from_the_stack_with_no_layer": -0.537}, "r2SCAN": {"vacuum_step_hafnia_less_silica_eV": -1.447, "slab_gap_eV": 3.653, "highest_filled_state_shares": {"O": 0.94, "Si": 0.02, "Hf": 0.0, "Lu": 0.02, "Sr": 0.01}, "lowest_empty_state_shares": {"O": 0.4, "Si": 0.0, "Hf": 0.59, "Lu": 0.01, "Sr": 0.0}, "threshold_shift_V": 0.431, "largest_force_left_eV_per_angstrom": 0.08, "dopants": {"Lu": {"effective_coordination_number": 5.78, "oxygen_bond_angstrom": 2.206, "share_of_its_oxygens_on_Si": 0.43, "share_of_its_oxygens_on_Hf": 0.7}, "Sr": {"effective_coordination_number": 5.51, "oxygen_bond_angstrom": 2.579, "share_of_its_oxygens_on_Si": 0.79, "share_of_its_oxygens_on_Hf": 0.46}}, "Si_O_Si_bridges": 40, "oxygens_on_one_Si": 16, "O_O_bonds": 0}, "structure_from_the_learned_potentials": {"cell_angstrom": [10.5, 10.5, 29.0], "elements": "O Si O O O Si Si Si Si O O Si O O O O Si O O O O O O Si O Si O O O O O Si O O O O Si O O Si O O Si O Si Si O O O Si Si Si Si O Si Si O Si O O O Si Si O O O O O O O O O O Hf O O O Hf Hf Hf O O O Hf O O O O Hf Hf Hf Hf O Hf Hf O O O O O Hf Hf O O O Hf Hf Hf O O O O O O O Hf O O O O O O O Hf O O Hf Hf Hf O O Hf O O O O Hf O O O O O O Hf O O O Lu O Sr Sr O Sr Lu O O O O Lu Lu O Sr", "tags": "100111011111110000011000110101110111101010111000010100011101000001110001222211122121211111112122112221212221222211121112211212122111221122112212111111111111111111", "positions_angstrom": [[7.926, 0.634, 12.186], [4.524, 10.298, 5.766], [1.972, 4.996, 6.312], [3.447, 0.076, 9.762], [4.17, 0.774, 15.497], [6.501, 10.253, 12.018], [3.104, 3.962, 6.882], [10.101, 4.301, 15.872], [6.327, 7.901, 10.202], [0.913, 8.153, 10.365], [0.373, 6.823, 12.519], [0.649, 8.34, 12.049], [5.274, 0.722, 11.503], [7.543, 5.12, 11.149], [4.598, 0.019, 7.404], [3.506, 0.895, 5.103], [0.924, 6.164, 6.778], [7.426, 4.479, 6.159], [9.435, 8.549, 8.476], [10.238, 7.115, 18.819], [7.073, 9.155, 10.931], [1.912, 10.171, 6.708], [0.801, 6.593, 8.347], [9.848, 1.529, 6.11], [1.87, 9.025, 12.791], [4.108, 4.631, 13.676], [3.828, 8.836, 5.542], [10.475, 1.284, 11.443], [4.62, 3.964, 6.215], [5.963, 9.446, 13.317], [4.583, 5.019, 10.519], [10.362, 7.513, 9.314], [3.237, 8.404, 8.061], [0.9, 2.579, 13.461], [7.268, 6.653, 13.548], [5.607, 4.835, 13.024], [3.977, 1.318, 10.679], [7.57, 10.186, 7.36], [0.961, 3.811, 11.223], [2.565, 8.672, 6.586], [9.791, 9.316, 11.984], [9.697, 3.078, 6.517], [1.172, 2.343, 11.89], [5.742, 7.081, 11.469], [6.557, 5.908, 12.256], [2.15, 1.126, 5.986], [9.974, 0.565, 7.424], [9.91, 5.659, 6.394], [6.497, 2.114, 6.746], [4.686, 4.076, 9.296], [7.138, 0.727, 6.176], [9.284, 0.208, 11.3], [8.919, 4.444, 6.865], [8.658, 4.427, 8.484], [4.135, 9.626, 8.689], [8.136, 5.574, 9.668], [5.278, 8.695, 9.307], [4.005, 2.393, 15.521], [6.092, 4.233, 8.362], [4.182, 3.034, 14.035], [2.488, 2.455, 6.882], [8.942, 10.105, 8.242], [6.124, 3.7, 6.818], [1.508, 7.546, 6.104], [8.492, 1.073, 5.331], [7.141, 6.841, 9.248], [8.862, 0.209, 9.732], [9.489, 6.387, 10.057], [3.309, 4.565, 8.348], [6.03, 0.002, 5.23], [0.724, 1.404, 5.253], [4.495, 2.486, 9.664], [3.66, 2.783, 22.079], [5.41, 3.9, 22.36], [0.163, 5.31, 21.878], [5.403, 5.271, 23.829], [2.092, 6.657, 19.832], [7.078, 0.103, 19.728], [7.023, 5.506, 19.776], [7.163, 1.317, 23.47], [7.16, 0.06, 21.888], [2.027, 1.035, 19.071], [1.909, 0.021, 23.842], [5.549, 2.877, 18.489], [7.157, 8.034, 22.071], [5.25, 6.573, 19.936], [0.134, 9.52, 18.03], [7.365, 9.771, 17.925], [8.848, 8.318, 17.869], [1.634, 8.082, 18.421], [0.376, 5.425, 19.722], [2.622, 5.542, 16.402], [3.648, 5.311, 21.878], [8.728, 3.051, 18.066], [8.913, 3.899, 22.363], [8.906, 5.274, 23.83], [1.761, 9.301, 20.231], [5.486, 4.075, 20.267], [8.915, 0.021, 23.84], [5.41, 0.022, 23.843], [5.407, 9.152, 22.37], [3.609, 5.245, 19.715], [3.657, 0.059, 21.886], [3.581, 8.857, 18.277], [0.162, 2.784, 22.081], [3.653, 6.562, 23.464], [1.91, 3.901, 22.367], [0.261, 0.211, 19.707], [0.162, 0.061, 21.882], [0.156, 8.035, 22.074], [5.414, 2.464, 23.89], [1.902, 7.714, 23.893], [7.83, 2.084, 16.622], [4.094, 6.145, 17.82], [5.547, 9.301, 20.17], [3.661, 1.314, 23.47], [6.899, 4.364, 18.115], [8.957, 4.554, 19.991], [7.331, 7.16, 18.64], [1.913, 2.464, 23.897], [5.408, 7.711, 23.892], [0.894, 5.137, 15.336], [7.768, 10.224, 15.085], [7.155, 6.564, 23.459], [10.138, 2.01, 19.073], [7.153, 5.31, 21.874], [5.269, 7.788, 18.247], [8.908, 9.152, 22.366], [0.162, 1.313, 23.47], [5.354, 2.795, 16.419], [1.377, 4.94, 17.98], [7.165, 8.379, 14.774], [7.164, 2.785, 22.076], [8.903, 7.714, 23.891], [7.371, 2.054, 19.374], [1.834, 4.06, 20.305], [1.906, 9.152, 22.367], [3.656, 8.035, 22.08], [5.281, 0.872, 18.546], [2.743, 3.151, 16.199], [1.907, 5.272, 23.84], [8.911, 2.464, 23.897], [8.891, 9.673, 20.139], [0.156, 6.566, 23.464], [9.125, 4.866, 17.038], [10.447, 2.842, 16.579], [2.689, 1.761, 11.548], [6.325, 0.555, 16.397], [4.192, 5.452, 15.106], [3.532, 9.159, 14.411], [9.424, 1.515, 14.582], [2.788, 5.126, 12.932], [2.368, 5.78, 10.556], [0.578, 4.827, 13.161], [3.695, 3.507, 18.63], [8.562, 7.713, 16.062], [9.23, 4.096, 14.504], [5.701, 8.32, 16.163], [3.66, 10.428, 19.686], [1.674, 2.792, 18.042], [2.025, 7.427, 16.563], [6.953, 4.799, 15.525]]}, "structure_after_r2SCAN": {"cell_angstrom": [10.5, 10.5, 29.0], "elements": "O Si O O O Si Si Si Si O O Si O O O O Si O O O O O O Si O Si O O O O O Si O O O O Si O O Si O O Si O Si Si O O O Si Si Si Si O Si Si O Si O O O Si Si O O O O O O O O O O Hf O O O Hf Hf Hf O O O Hf O O O O Hf Hf Hf Hf O Hf Hf O O O O O Hf Hf O O O Hf Hf Hf O O O O O O O Hf O O O O O O O Hf O O Hf Hf Hf O O Hf O O O O Hf O O O O O O Hf O O O Lu O Sr Sr O Sr Lu O O O O Lu Lu O Sr", "tags": "100111011111110000011000110101110111101010111000010100011101000001110001222211122121211111112122112221212221222211121112211212122111221122112212111111111111111111", "positions_angstrom": [[7.992, 0.683, 12.1], [4.524, 10.298, 5.766], [1.972, 4.996, 6.312], [3.456, 0.073, 9.761], [4.401, 0.866, 15.38], [6.594, 10.288, 11.92], [3.104, 3.962, 6.882], [10.328, 4.467, 15.749], [6.389, 7.922, 10.137], [0.958, 8.243, 10.296], [0.529, 6.911, 12.432], [0.773, 8.436, 11.985], [5.348, 0.735, 11.428], [7.624, 5.133, 11.101], [4.598, 0.019, 7.404], [3.506, 0.895, 5.103], [0.924, 6.164, 6.778], [7.426, 4.479, 6.159], [9.435, 8.549, 8.476], [10.539, 7.325, 18.644], [7.152, 9.191, 10.818], [1.912, 10.171, 6.708], [0.801, 6.593, 8.347], [9.848, 1.529, 6.11], [2.015, 9.12, 12.688], [4.26, 4.689, 13.538], [3.828, 8.836, 5.542], [10.54, 1.363, 11.459], [4.62, 3.964, 6.215], [6.1, 9.469, 13.225], [4.615, 5.03, 10.496], [10.388, 7.545, 9.306], [3.237, 8.404, 8.061], [1.078, 2.666, 13.412], [7.441, 6.729, 13.456], [5.782, 4.877, 12.951], [4.032, 1.324, 10.636], [7.57, 10.186, 7.36], [1.077, 3.851, 11.139], [2.565, 8.672, 6.586], [9.891, 9.386, 11.985], [9.697, 3.078, 6.517], [1.283, 2.4, 11.839], [5.836, 7.108, 11.42], [6.699, 5.97, 12.197], [2.15, 1.126, 5.986], [9.974, 0.565, 7.424], [9.91, 5.659, 6.394], [6.497, 2.114, 6.746], [4.699, 4.077, 9.285], [7.138, 0.727, 6.176], [9.374, 0.266, 11.276], [8.919, 4.444, 6.865], [8.658, 4.427, 8.484], [4.135, 9.626, 8.689], [8.19, 5.598, 9.632], [5.283, 8.688, 9.291], [4.203, 2.481, 15.371], [6.092, 4.233, 8.362], [4.318, 3.088, 13.869], [2.488, 2.455, 6.882], [8.942, 10.105, 8.242], [6.124, 3.7, 6.818], [1.508, 7.546, 6.104], [8.492, 1.073, 5.331], [7.188, 6.85, 9.189], [8.954, 0.246, 9.715], [9.526, 6.42, 10.057], [3.309, 4.565, 8.348], [6.03, 0.002, 5.23], [0.724, 1.404, 5.253], [4.524, 2.484, 9.613], [3.974, 3.016, 21.9], [5.724, 4.132, 22.182], [0.477, 5.542, 21.7], [5.717, 5.503, 23.65], [2.389, 6.863, 19.648], [7.384, 0.308, 19.552], [7.322, 5.698, 19.588], [7.477, 1.549, 23.291], [7.474, 0.293, 21.709], [2.326, 1.244, 18.951], [2.223, 0.253, 23.663], [5.816, 3.076, 18.297], [7.471, 8.266, 21.892], [5.551, 6.762, 19.765], [0.445, 9.722, 17.842], [7.688, 9.988, 17.751], [9.144, 8.518, 17.699], [1.94, 8.285, 18.242], [0.666, 5.651, 19.553], [2.843, 5.734, 16.251], [3.962, 5.543, 21.7], [8.996, 3.233, 17.93], [9.228, 4.131, 22.184], [9.221, 5.506, 23.652], [2.063, 9.492, 20.052], [5.782, 4.27, 20.088], [9.229, 0.254, 23.661], [5.724, 0.254, 23.664], [5.722, 9.384, 22.192], [3.908, 5.446, 19.542], [3.971, 0.292, 21.708], [3.882, 9.059, 18.094], [0.476, 3.016, 21.902], [3.968, 6.794, 23.285], [2.224, 4.134, 22.188], [0.557, 0.394, 19.537], [0.476, 0.294, 21.704], [0.47, 8.268, 21.895], [5.728, 2.696, 23.711], [2.216, 7.947, 23.715], [8.052, 2.261, 16.501], [4.342, 6.346, 17.652], [5.86, 9.509, 20.005], [3.975, 1.547, 23.291], [7.151, 4.564, 17.929], [9.247, 4.747, 19.827], [7.629, 7.362, 18.471], [2.227, 2.696, 23.718], [5.722, 7.944, 23.713], [1.126, 5.28, 15.205], [7.943, 10.382, 14.902], [7.469, 6.797, 23.28], [10.411, 2.181, 18.931], [7.467, 5.542, 21.696], [5.551, 7.958, 18.086], [9.222, 9.384, 22.188], [0.476, 1.545, 23.292], [5.573, 2.934, 16.222], [1.628, 5.135, 17.819], [7.42, 8.502, 14.634], [7.478, 3.017, 21.897], [9.218, 7.946, 23.712], [7.642, 2.266, 19.231], [2.136, 4.279, 20.13], [2.22, 9.384, 22.188], [3.97, 8.267, 21.901], [5.578, 1.069, 18.384], [2.946, 3.21, 16.067], [2.221, 5.504, 23.662], [9.225, 2.697, 23.718], [9.196, 9.863, 19.968], [0.47, 6.798, 23.285], [9.372, 5.057, 16.908], [10.675, 3.016, 16.459], [2.77, 1.774, 11.522], [6.554, 0.718, 16.237], [4.373, 5.528, 14.957], [3.696, 9.232, 14.321], [9.634, 1.65, 14.486], [2.939, 5.202, 12.812], [2.448, 5.882, 10.454], [0.734, 4.913, 13.056], [3.975, 3.725, 18.444], [8.902, 7.944, 15.883], [9.446, 4.237, 14.392], [6.004, 8.413, 16.047], [3.965, 10.618, 19.512], [1.925, 2.987, 17.925], [2.308, 7.633, 16.363], [7.162, 4.871, 15.358]]}, "run_times": ["melt and quench of 2 cells with the learned potential PET-MAD, 64 runs (162 atoms): 1,963 to 6,374 s each on 4 vCPUs (AMD EPYC, Intel Xeon).", "r²SCAN relaxation, 128 runs (162 atoms): 132 to 959 s each on 16 vCPUs (AMD EPYC, Intel Xeon).", "HSE06 single point, 4 runs (162 atoms): 443 to 1,154 s each on 16 vCPUs (AMD EPYC, Intel Xeon)."]}